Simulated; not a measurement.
{"formula": "LiNO3", "space_group": "R-3c", "property": "Seebeck coefficient against doping and temperature", "of": {"carriers": "electrons"}, "method": {"name": "Boltzmann equation at a constant relaxation time, on HSE06's bands with spin–orbit coupling, as our own script fitted them to its levels and r²SCAN's", "program": "The DFT code and BoltzTraP2 26.3.1", "known_error": "In our only tests with gaps over 1 eV in r²SCAN, on three oxides and TiCoSb, whose gaps reach 2.2 eV, it fell short of all 14 measured coefficients, typically by a third."}, "notes": ["BoltzTraP2 interpolated the bands from 201 k-points that symmetry leaves distinct, and misses further points near the edges by about 1 meV.", "Each mass is that of one parabolic band with as many electrons and the same conductivity or Seebeck coefficient.", "The values without an axis are for grains of all orientations side by side.", "While one sign of carrier conducts, the coefficient depends on how the relaxation time changes with energy, and not on its length. The second set of values has scattering in proportion to the density of states, which in doped crystals missed measurements by more, nearly always falling short, and sometimes had the wrong sign.", "Doping only moves the Fermi level in the static crystal's bands, which is crude at 10²¹ per cm³. Phonon drag and polarons are left out, and whether the crystal can be so doped or so heated isn't calculated.", "The remaining notes are on the crystal's structure and ground state.", "The gap in r²SCAN is typically 20 to 30% too narrow, by our tests."], "caution": "Some of these results are doubtful; see the notes after them.", "values": {"net_doping_per_cm3": [1e+18, 1e+19, 1e+20, 1e+21], "seebeck_coefficient_microvolt_per_K": {"300 K": [-716, -518, -320, -131], "600 K": [-787, -589, -390, -196], "900 K": [-827, -629, -431, -234]}, "seebeck_coefficient_with_scattering_by_density_of_states_microvolt_per_K": {"300 K": [-689, -491, -296, -113], "600 K": [-758, -560, -362, -167], "900 K": [-794, -595, -397, -200]}, "seebeck_coefficient_by_axis_microvolt_per_K": {"a": {"300 K": [-715, -516, -319, -130], "600 K": [-783, -585, -387, -192], "900 K": [-821, -623, -424, -228]}, "c": {"300 K": [-726, -527, -330, -143], "600 K": [-810, -612, -414, -221], "900 K": [-860, -662, -464, -268]}}, "conductivity_over_relaxation_time_1e18_per_ohm_m_s": {"300 K": [0.0071, 0.071, 0.71, 7.0], "600 K": [0.0068, 0.068, 0.68, 6.7], "900 K": [0.0063, 0.063, 0.63, 6.1]}, "conductivity_over_relaxation_time_by_axis_1e18_per_ohm_m_s": {"a": {"300 K": [0.0094, 0.094, 0.94, 9.2], "600 K": [0.0088, 0.088, 0.88, 8.5], "900 K": [0.008, 0.079, 0.79, 7.7]}, "c": {"300 K": [0.0026, 0.026, 0.26, 2.7], "600 K": [0.0028, 0.028, 0.28, 2.9], "900 K": [0.003, 0.03, 0.3, 3.0]}}, "fermi_level_above_the_conduction_band_bottom_eV": {"300 K": [-0.15, -0.1, -0.03, 0.05], "600 K": [-0.36, -0.24, -0.12, 0.02], "900 K": [-0.58, -0.4, -0.22, -0.03]}, "conductivity_mass_in_electron_masses": {"300 K": [4.0, 4.0, 4.0, 4.0], "600 K": [4.1, 4.1, 4.2, 4.2], "900 K": [4.5, 4.5, 4.5, 4.6]}, "seebeck_mass_in_electron_masses": {"300 K": [5.6, 5.6, 5.6, 5.1], "600 K": [4.9, 4.9, 4.8, 4.6], "900 K": [4.4, 4.4, 4.4, 4.3]}, "highest_power_factor_over_relaxation_time_1e10_W_per_m_K2_s": {"300 K": 12, "600 K": 26, "900 K": 34}, "doping_at_that_power_factor_per_cm3": {"300 K": 7e+20, "600 K": 1e+21, "900 K": 1e+21}, "seebeck_coefficient_at_that_power_factor_microvolt_per_K": {"300 K": -158, "600 K": -196, "900 K": -234}, "gap_of_these_bands_eV": 5.19}, "structure": {"cell": {"a": 4.676, "c": 14.959}, "sites": [["Li", "6b", 0, 0, 0], ["N", "6a", 0, 0, 0.25], ["O", "18e", 0.2675, 0, 0.25]], "relaxed_in": "r²SCAN", "starting_structure": "a calculated one from the Materials Project"}, "ground_state": {"method": "r²SCAN", "program": "dft", "energy_above_hull_meV_per_atom": 0, "magnetic_order": "none"}, "notes_on_the_results": {"notes": ["The bands are r²SCAN's, corrected by a fit to HSE06's own levels at 61 k-points. Near the edges the fit misses a point that is left out of it by about 2 meV, on average.", "The bands have a gap of 5.19 eV, against a gap of 3.67 eV in r²SCAN with spin–orbit coupling.", "Within 0.3 eV of their bottom, the conduction bands have minima at Γ (one valley).", "The highest power factor is sought among the dopings of 10¹⁷ to 10²¹ per cm³ that give the coefficient the carriers' own sign, and leave the Fermi level within 0.5 eV of the gap. At 600 and 900 K it is still rising at one of those limits."]}, "run_times": {"this_property": ["r²SCAN+SOC single point with band energies, 2 runs (10 atoms, 108 k-points): 7 s (bands at 55 k-points) and 13 s (bands at 183 k-points) on 16 vCPUs (AMD EPYC).", "r²SCAN+SOC single point with band energies, 2 runs (10 atoms, 108 k-points): 9 s (bands at 3 k-points) and 9 s (bands at 13 k-points) on 4 vCPUs.", "Gaussian-process model of a hybrid's correction to the bands, 3 runs: 1 s each on 4 vCPUs (Intel Xeon), summing to 3 s.", "HSE06+SOC single point with band energies, 2 runs (10 atoms, 4×4×4 k-mesh, light settings): 54 s (bands at 20 k-points) and 66 s (bands at 28 k-points) on 16 vCPUs (AMD EPYC).", "BoltzTraP2, band interpolation and Boltzmann transport (10 atoms, 6 bands, 201 irreducible k-points): 9 s on 4 vCPUs (Intel Xeon).", "BoltzTraP2, band interpolation and search for valleys (10 atoms, 6 bands, 201 irreducible k-points): 4 s on 4 vCPUs (Intel Xeon).", "Together these used 40 vCPU-minutes."]}}